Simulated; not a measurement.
{"material": "amorphous Zr₁O₁.₂₂N₀.₅₂ on Si₃Ge", "family": "amorphous insulators on silicon, germanium and other cubic channels", "design": {"channel": "Si3Ge", "host": "Zr", "guest": null, "share": 0.2, "nitrogen": 0.3}, "what": "one periodic stack of amorphous Zr₁O₁.₂₂N₀.₅₂ and Si₃Ge(001), with two interfaces", "formula": "Zr42Ge24N26O61Si64", "method": "A stack is periodic, with two abrupt interfaces on Si₃Ge(001), and has no native oxide, interlayer, hydrogen or fixed charge. The insulator has just enough extra anions to take the electrons of the faces' cut bonds. The channel is an unstrained, ordered cell of eight atoms, and not a random alloy. The insulator was melted and quenched between the faces by the learned potential PET-MAD, with every mass set to 25 u, under restraints that keep the channel whole, its back bonds free of anions, the anions apart and the film unpolarised. Then r²SCAN relaxed it for up to about eight steps at one k-point, with the channel's inner planes held, and lined up the two sides by the potentials at their atoms. The insulator's edges are medians over 6 cells of the glass alone, which PET-MAD quenched and r²SCAN relaxed. They are from PBE0 with 1/ε∞ of exact exchange, in one snapshot of PET-MAD's zero-point and 300 K vibrations. The channel's edges are HSE06's at r²SCAN's lattice, with the valence edge raised as spin–orbit coupling raises r²SCAN's. The code is our DFT code, but for the channel's lattice and spin–orbit shift and the glass's ε∞, which are VASP's.", "check_against_measurements": {"summary": "This method failed its check, against internal photoemission from one group on 12 channels and photoemission from seven groups on silicon. Between channels, a change in the insulator's conduction edge over the channel's valence edge was 0.68 eV off (root mean square), where 0.5 was allowed and predicting no change gives 0.70. A change of insulator was 0.69 eV off for electrons, against 0.64, and 0.87 for holes, against 0.92. Without silica, both were about twice as far off as predicting no change. Against internal photoemission, the conduction edges of insulators other than silica lay 0.5 eV too low on silicon, on average, and 0.5 eV too high on germanium. Barriers for holes were 0.7 eV too high on average, and Al₂O₃'s and HfO₂'s on silicon 0.9 to 2.3 eV too high. Nine of the alloy channels weren't compared, SiGe among them. The channel's gap, which the barrier for electrons subtracts, is unchecked, as are the density, the permittivity and the bonds.", "properties": {}}, "caveats": ["The potential feels no long-range field, and it sets where the ions near the interface end up, and so the interface's dipole. Melting eight pairs again in r²SCAN moved their mean barriers by up to 0.7 eV, and the standard errors leave that out.", "A stack has a gap if r²SCAN gives it over 0.3 eV at its one k-point. The others are averaged in, and the mean is unsound if they are the majority.", "By our own rule, a cell is partly crystallised if its cations' strongest Bragg peak is over half a perfect crystal's. Glassy ones have 0.15 to 0.4 of it, and some lie between.", "The hybrid's gaps of these glasses can miss those of real films by about 2 eV either way. Silica's is 9.9 eV against a measured 8.9 (Afanas'ev and Stesmans, 2000)."], "against_photoemission": "This very pair wasn't compared. In the check's ZrO₂ on Si, the insulator's conduction edge over the channel's valence edge is 0.57 eV below the median of 3 series of measurements (whose values span 1.0 eV), and the barrier for holes is 0.30 eV above the median of 3 series of measurements (whose values span 0.6 eV). Nitrogen moves the valence edge, and this design may miss by another amount.", "this_stack": {"electron_barrier_ev": null, "hole_barrier_ev": null, "r2scan_gap_at_one_k_point_ev": 0.727}, "mean_of_all_stacks": {"electron_barrier_ev": null, "hole_barrier_ev": null, "percent_with_a_gap": 80.0}, "partly_crystallised": false, "strongest_bragg_peak_of_the_cations": 0.349, "mean_atom_of_the_channel_faces": {"bonds_to_insulator_anions": 1.938, "bonds_to_insulator_cations": 0.0, "bonds_along_the_face": 0.125, "share_with_under_four_bonds": 0.0}, "largest_force_left_ev_angstrom": 0.09, "quench_ps": 13.8, "structure_from_learned_potential": {"lattice_angstrom": [[10.99, 0.0, 0.0], [0.0, 10.99, 0.0], [0.0, 0.0, 29.873]], "sites_fractional": [["Si", 0.9514, 0.9519, 0.455], ["Si", 0.3244, 0.2732, 0.4836], ["Si", 0.0144, 0.528, 0.4692], ["Si", 0.2191, 0.726, 0.4567], ["Si", 0.523, 0.0105, 0.4625], ["Si", 0.737, 0.1974, 0.4634], ["Si", 0.4794, 0.507, 0.4597], ["Si", 0.8039, 0.7782, 0.4579], ["Ge", 0.1183, 0.3701, 0.4202], ["Si", 0.3777, 0.1345, 0.4212], ["Ge", 0.1153, 0.87, 0.4122], ["Si", 0.3654, 0.6259, 0.4106], ["Ge", 0.6261, 0.3682, 0.4223], ["Si", 0.8695, 0.1116, 0.4106], ["Ge", 0.6262, 0.8621, 0.4173], ["Si", 0.8856, 0.6228, 0.4132], ["Si", 0.997, 0.2478, 0.3695], ["Ge", 0.2512, 0.006, 0.3713], ["Si", 0.9986, 0.7456, 0.365], ["Ge", 0.241, 0.4923, 0.3682], ["Si", 0.5002, 0.2519, 0.3706], ["Ge", 0.7418, 0.9914, 0.3661], ["Si", 0.4975, 0.7468, 0.3682], ["Ge", 0.7487, 0.4959, 0.3709], ["Si", 0.1236, 0.1264, 0.3219], ["Si", 0.3764, 0.3736, 0.3219], ["Si", 0.1236, 0.6264, 0.3219], ["Si", 0.3764, 0.8736, 0.3219], ["Si", 0.6236, 0.1264, 0.3219], ["Si", 0.8764, 0.3736, 0.3219], ["Si", 0.6236, 0.6264, 0.3219], ["Si", 0.8764, 0.8736, 0.3219], ["Si", 0.9986, 0.0014, 0.2769], ["Si", 0.2514, 0.2486, 0.2769], ["Si", 0.9986, 0.5014, 0.2769], ["Si", 0.2514, 0.7486, 0.2769], ["Si", 0.4986, 0.0014, 0.2769], ["Si", 0.7514, 0.2486, 0.2769], ["Si", 0.4986, 0.5014, 0.2769], ["Si", 0.7514, 0.7486, 0.2769], ["Ge", 0.1236, 0.3736, 0.231], ["Si", 0.3764, 0.1264, 0.231], ["Ge", 0.1236, 0.8736, 0.231], ["Si", 0.3764, 0.6264, 0.231], ["Ge", 0.6236, 0.3736, 0.231], ["Si", 0.8764, 0.1264, 0.231], ["Ge", 0.6236, 0.8736, 0.231], ["Si", 0.8764, 0.6264, 0.231], ["Si", 0.9986, 0.2486, 0.1839], ["Ge", 0.2514, 0.0014, 0.1839], ["Si", 0.9986, 0.7486, 0.1839], ["Ge", 0.2514, 0.5014, 0.1839], ["Si", 0.4986, 0.2486, 0.1839], ["Ge", 0.7514, 0.0014, 0.1839], ["Si", 0.4986, 0.7486, 0.1839], ["Ge", 0.7514, 0.5014, 0.1839], ["Si", 0.1236, 0.1264, 0.138], ["Si", 0.3764, 0.3736, 0.138], ["Si", 0.1236, 0.6264, 0.138], ["Si", 0.3764, 0.8736, 0.138], ["Si", 0.6236, 0.1264, 0.138], ["Si", 0.8764, 0.3736, 0.138], ["Si", 0.6236, 0.6264, 0.138], ["Si", 0.8764, 0.8736, 0.138], ["Si", 0.9942, 0.005, 0.0929], ["Si", 0.2457, 0.2564, 0.0949], ["Si", 0.9952, 0.5085, 0.0902], ["Si", 0.2484, 0.751, 0.0922], ["Si", 0.4982, 0.0053, 0.0919], ["Si", 0.7463, 0.2538, 0.0923], ["Si", 0.4937, 0.5072, 0.095], ["Si", 0.7529, 0.752, 0.0907], ["Ge", 0.124, 0.3803, 0.0465], ["Si", 0.3783, 0.1455, 0.0505], ["Ge", 0.1188, 0.876, 0.0471], ["Si", 0.3784, 0.632, 0.0473], ["Ge", 0.6185, 0.3865, 0.0495], ["Si", 0.8735, 0.1349, 0.0464], ["Ge", 0.6205, 0.8763, 0.0448], ["Si", 0.8811, 0.6384, 0.0404], ["Si", 0.0122, 0.2436, 0.0018], ["Ge", 0.2387, 0.0277, 0.0084], ["Si", 0.9893, 0.7834, 0.9923], ["Ge", 0.2699, 0.4924, 0.9992], ["Si", 0.4791, 0.286, 0.0028], ["Ge", 0.7653, 0.9937, 0.9975], ["Si", 0.5132, 0.735, 0.9994], ["Ge", 0.7235, 0.5275, 0.0002], ["N", 0.1207, 0.633, 0.4862], ["O", 0.7889, 0.49, 0.8485], ["N", 0.9967, 0.2566, 0.5757], ["Zr", 0.687, 0.4686, 0.6586], ["O", 0.0739, 0.5926, 0.8323], ["O", 0.998, 0.1447, 0.706], ["O", 0.7839, 0.3633, 0.6214], ["O", 0.4877, 0.4649, 0.6033], ["Zr", 0.1428, 0.6521, 0.8977], ["O", 0.522, 0.0511, 0.7068], ["O", 0.2798, 0.056, 0.865], ["O", 0.7683, 0.7768, 0.8774], ["Zr", 0.8852, 0.3989, 0.9058], ["O", 0.2365, 0.8136, 0.8784], ["Zr", 0.6998, 0.7952, 0.6311], ["Zr", 0.1566, 0.1571, 0.7457], ["O", 0.1915, 0.2861, 0.5117], ["O", 0.0466, 0.7744, 0.9422], ["N", 0.4175, 0.2063, 0.6206], ["O", 0.8726, 0.8031, 0.6657], ["O", 0.5678, 0.3237, 0.6685], ["N", 0.3024, 0.3342, 0.8152], ["O", 0.2784, 0.8054, 0.4979], ["O", 0.1903, 0.0998, 0.5837], ["O", 0.3046, 0.3208, 0.7166], ["Zr", 0.4413, 0.6702, 0.6679], ["N", 0.7932, 0.9748, 0.7471], ["Zr", 0.6029, 0.9972, 0.5527], ["O", 0.2345, 0.2924, 0.9118], ["O", 0.054, 0.3045, 0.767], ["O", 0.0145, 0.5284, 0.6038], ["Zr", 0.9164, 0.1819, 0.8349], ["O", 0.7616, 0.4527, 0.9511], ["O", 0.4408, 0.8049, 0.9606], ["O", 0.0914, 0.6993, 0.6712], ["N", 0.296, 0.5671, 0.772], ["O", 0.4121, 0.2121, 0.5219], ["Zr", 0.0483, 0.8447, 0.6306], ["Zr", 0.1117, 0.5025, 0.6619], ["N", 0.7701, 0.2515, 0.8785], ["Zr", 0.8895, 0.9122, 0.9003], ["O", 0.8293, 0.2405, 0.5032], ["O", 0.2906, 0.8082, 0.7886], ["Zr", 0.884, 0.3134, 0.7249], ["O", 0.0077, 0.3197, 0.8587], ["O", 0.8073, 0.9919, 0.8431], ["O", 0.6512, 0.4107, 0.5429], ["Zr", 0.1916, 0.9434, 0.8212], ["O", 0.6132, 0.6386, 0.9811], ["Zr", 0.6667, 0.1266, 0.7566], ["O", 0.486, 0.7859, 0.8661], ["N", 0.2805, 0.0129, 0.9509], ["Zr", 0.143, 0.4607, 0.793], ["O", 0.6453, 0.1705, 0.5814], ["Zr", 0.209, 0.7033, 0.734], ["O", 0.4933, 0.9829, 0.6093], ["O", 0.3129, 0.5679, 0.8693], ["Zr", 0.3815, 0.9048, 0.9091], ["Zr", 0.0818, 0.1457, 0.5344], ["O", 0.2089, 0.5606, 0.9506], ["O", 0.9925, 0.8232, 0.8502], ["Zr", 0.9178, 0.9023, 0.788], ["N", 0.7437, 0.6143, 0.601], ["Zr", 0.5942, 0.138, 0.6521], ["O", 0.0035, 0.0093, 0.5022], ["Zr", 0.6278, 0.1603, 0.9092], ["O", 0.8814, 0.8825, 0.9776], ["Zr", 0.5162, 0.2932, 0.5669], ["O", 0.5126, 0.5231, 0.708], ["O", 0.9656, 0.5726, 0.9039], ["Zr", 0.6616, 0.3544, 0.8279], ["Zr", 0.621, 0.8796, 0.8357], ["N", 0.5481, 0.0196, 0.7985], ["Zr", 0.2001, 0.7393, 0.5522], ["N", 0.8226, 0.7033, 0.7794], ["O", 0.0067, 0.059, 0.8926], ["N", 0.7961, 0.255, 0.7858], ["N", 0.7555, 0.1862, 0.6953], ["O", 0.2292, 0.8603, 0.607], ["Zr", 0.4252, 0.1582, 0.8197], ["N", 0.3532, 0.8016, 0.7005], ["O", 0.9917, 0.02, 0.6336], ["Zr", 0.4224, 0.4127, 0.7626], ["O", 0.2937, 0.554, 0.6704], ["Zr", 0.8338, 0.3504, 0.5562], ["N", 0.7971, 0.502, 0.7129], ["N", 0.0676, 0.5457, 0.7339], ["N", 0.5472, 0.524, 0.8033], ["O", 0.112, 0.1358, 0.9879], ["O", 0.3773, 0.4131, 0.4825], ["Zr", 0.1656, 0.1304, 0.917], ["Zr", 0.5826, 0.587, 0.5631], ["Zr", 0.8949, 0.6427, 0.5579], ["O", 0.7127, 0.9839, 0.6441], ["O", 0.9733, 0.2967, 0.9542], ["N", 0.0192, 0.7742, 0.5709], ["O", 0.4771, 0.9432, 0.5089], ["Zr", 0.3221, 0.0367, 0.6248], ["O", 0.5603, 0.2088, 0.9679], ["Zr", 0.8539, 0.0243, 0.6855], ["O", 0.6262, 0.7129, 0.6878], ["Zr", 0.8793, 0.6487, 0.8461], ["O", 0.2174, 0.1048, 0.6761], ["N", 0.539, 0.2667, 0.7787], ["Zr", 0.1316, 0.4328, 0.5624], ["Zr", 0.6451, 0.6311, 0.755], ["N", 0.6405, 0.0936, 0.4858], ["O", 0.2478, 0.5736, 0.5683], ["O", 0.7954, 0.7063, 0.5061], ["N", 0.5118, 0.2796, 0.8711], ["Zr", 0.3535, 0.3872, 0.8789], ["O", 0.0474, 0.8054, 0.7504], ["N", 0.9498, 0.4806, 0.5205], ["Zr", 0.9242, 0.6623, 0.7211], ["O", 0.7512, 0.0274, 0.9385], ["O", 0.3893, 0.3866, 0.9778], ["Zr", 0.3751, 0.3651, 0.6564], ["O", 0.0086, 0.3509, 0.6735], ["Zr", 0.4324, 0.9239, 0.7491], ["Zr", 0.0768, 0.2031, 0.6392], ["O", 0.5325, 0.0101, 0.8871], ["N", 0.2984, 0.0518, 0.7743], ["O", 0.5156, 0.7171, 0.6076], ["N", 0.0481, 0.0489, 0.7949], ["N", 0.2005, 0.3588, 0.6216], ["O", 0.7033, 0.8579, 0.567], ["N", 0.5457, 0.7758, 0.78], ["Zr", 0.4107, 0.6654, 0.8188], ["O", 0.5268, 0.5964, 0.4995]]}, "structure_after_r2scan": {"lattice_angstrom": [[10.99, 0.0, 0.0], [0.0, 10.99, 0.0], [0.0, 0.0, 29.873]], "sites_fractional": [["Si", 0.9507, 0.948, 0.4557], ["Si", 0.3274, 0.2675, 0.4817], ["Si", 0.019, 0.5305, 0.4703], ["Si", 0.2224, 0.7292, 0.4559], ["Si", 0.5277, 0.0105, 0.4638], ["Si", 0.7383, 0.1984, 0.4643], ["Si", 0.4753, 0.5003, 0.4581], ["Si", 0.8074, 0.7733, 0.4583], ["Ge", 0.1005, 0.3883, 0.4148], ["Si", 0.38, 0.129, 0.4201], ["Ge", 0.1156, 0.8706, 0.4126], ["Si", 0.3701, 0.6306, 0.4111], ["Ge", 0.6268, 0.3661, 0.4237], ["Si", 0.869, 0.1098, 0.4124], ["Ge", 0.6288, 0.8598, 0.4181], ["Si", 0.8866, 0.619, 0.4116], ["Si", 0.9936, 0.2422, 0.369], ["Ge", 0.2507, 0.0045, 0.3707], ["Si", 0.9996, 0.7464, 0.3648], ["Ge", 0.2464, 0.4978, 0.3677], ["Si", 0.5013, 0.2515, 0.3708], ["Ge", 0.7428, 0.9913, 0.3662], ["Si", 0.4996, 0.7491, 0.3675], ["Ge", 0.7469, 0.4938, 0.3705], ["Si", 0.1236, 0.1264, 0.3219], ["Si", 0.3764, 0.3736, 0.3219], ["Si", 0.1236, 0.6264, 0.3219], ["Si", 0.3764, 0.8736, 0.3219], ["Si", 0.6236, 0.1264, 0.3219], ["Si", 0.8764, 0.3736, 0.3219], ["Si", 0.6236, 0.6264, 0.3219], ["Si", 0.8764, 0.8736, 0.3219], ["Si", 0.9986, 0.0014, 0.2769], ["Si", 0.2514, 0.2486, 0.2769], ["Si", 0.9986, 0.5014, 0.2769], ["Si", 0.2514, 0.7486, 0.2769], ["Si", 0.4986, 0.0014, 0.2769], ["Si", 0.7514, 0.2486, 0.2769], ["Si", 0.4986, 0.5014, 0.2769], ["Si", 0.7514, 0.7486, 0.2769], ["Ge", 0.1236, 0.3736, 0.231], ["Si", 0.3764, 0.1264, 0.231], ["Ge", 0.1236, 0.8736, 0.231], ["Si", 0.3764, 0.6264, 0.231], ["Ge", 0.6236, 0.3736, 0.231], ["Si", 0.8764, 0.1264, 0.231], ["Ge", 0.6236, 0.8736, 0.231], ["Si", 0.8764, 0.6264, 0.231], ["Si", 0.9986, 0.2486, 0.1839], ["Ge", 0.2514, 0.0014, 0.1839], ["Si", 0.9986, 0.7486, 0.1839], ["Ge", 0.2514, 0.5014, 0.1839], ["Si", 0.4986, 0.2486, 0.1839], ["Ge", 0.7514, 0.0014, 0.1839], ["Si", 0.4986, 0.7486, 0.1839], ["Ge", 0.7514, 0.5014, 0.1839], ["Si", 0.1236, 0.1264, 0.138], ["Si", 0.3764, 0.3736, 0.138], ["Si", 0.1236, 0.6264, 0.138], ["Si", 0.3764, 0.8736, 0.138], ["Si", 0.6236, 0.1264, 0.138], ["Si", 0.8764, 0.3736, 0.138], ["Si", 0.6236, 0.6264, 0.138], ["Si", 0.8764, 0.8736, 0.138], ["Si", 0.9982, 0.0002, 0.0927], ["Si", 0.2477, 0.2539, 0.095], ["Si", 0.9984, 0.5046, 0.0905], ["Si", 0.251, 0.7479, 0.0925], ["Si", 0.5006, 0.0027, 0.0921], ["Si", 0.7493, 0.2504, 0.0926], ["Si", 0.4978, 0.5026, 0.0951], ["Si", 0.7545, 0.7504, 0.0906], ["Ge", 0.1266, 0.3762, 0.046], ["Si", 0.3797, 0.1411, 0.0507], ["Ge", 0.1238, 0.871, 0.0463], ["Si", 0.3809, 0.6268, 0.048], ["Ge", 0.6224, 0.3808, 0.0493], ["Si", 0.8765, 0.1296, 0.0468], ["Ge", 0.6223, 0.8741, 0.0441], ["Si", 0.8826, 0.6321, 0.0408], ["Si", 0.0172, 0.2349, 0.0027], ["Ge", 0.2434, 0.0228, 0.0084], ["Si", 0.9916, 0.7754, 0.9936], ["Ge", 0.2753, 0.4868, 0.9999], ["Si", 0.4821, 0.2795, 0.0034], ["Ge", 0.7708, 0.9873, 0.9985], ["Si", 0.5169, 0.7273, 0.0005], ["Ge", 0.7272, 0.5209, 0.9999], ["N", 0.1244, 0.6351, 0.4847], ["O", 0.7964, 0.4766, 0.8481], ["N", 0.005, 0.2481, 0.5757], ["Zr", 0.6957, 0.4579, 0.6583], ["O", 0.0807, 0.578, 0.8331], ["O", 0.0028, 0.1344, 0.7064], ["O", 0.7927, 0.3509, 0.622], ["O", 0.4977, 0.4568, 0.6039], ["Zr", 0.147, 0.6416, 0.898], ["O", 0.5275, 0.0385, 0.7074], ["O", 0.2853, 0.0441, 0.8654], ["O", 0.7747, 0.7648, 0.8777], ["Zr", 0.889, 0.3871, 0.9063], ["O", 0.2406, 0.8023, 0.8795], ["Zr", 0.7077, 0.7839, 0.6325], ["Zr", 0.1611, 0.1432, 0.7467], ["O", 0.1912, 0.2728, 0.5067], ["O", 0.0446, 0.7643, 0.9426], ["N", 0.4244, 0.1963, 0.6201], ["O", 0.881, 0.7931, 0.6666], ["O", 0.5764, 0.3124, 0.6668], ["N", 0.3085, 0.3208, 0.8153], ["O", 0.2799, 0.8078, 0.4977], ["O", 0.1979, 0.0907, 0.5827], ["O", 0.3153, 0.3116, 0.7163], ["Zr", 0.4484, 0.6588, 0.6685], ["N", 0.8002, 0.9623, 0.7476], ["Zr", 0.6102, 0.9864, 0.5541], ["O", 0.2416, 0.2826, 0.913], ["O", 0.0617, 0.2929, 0.7676], ["O", 0.022, 0.5164, 0.6036], ["Zr", 0.9196, 0.166, 0.8363], ["O", 0.7632, 0.4452, 0.9506], ["O", 0.4426, 0.7945, 0.9614], ["O", 0.098, 0.6873, 0.672], ["N", 0.3046, 0.5552, 0.7725], ["O", 0.4213, 0.2272, 0.5208], ["Zr", 0.0578, 0.8352, 0.6319], ["Zr", 0.1193, 0.4922, 0.6622], ["N", 0.7735, 0.2394, 0.8788], ["Zr", 0.8963, 0.8976, 0.9023], ["O", 0.833, 0.2403, 0.5035], ["O", 0.2986, 0.7962, 0.7895], ["Zr", 0.8921, 0.3011, 0.726], ["O", 0.013, 0.2999, 0.8616], ["O", 0.8144, 0.9784, 0.8438], ["O", 0.6612, 0.4048, 0.5439], ["Zr", 0.1963, 0.9292, 0.8222], ["O", 0.6163, 0.6317, 0.9812], ["Zr", 0.6736, 0.1138, 0.7573], ["O", 0.4902, 0.774, 0.8669], ["N", 0.2868, 0.0056, 0.9511], ["Zr", 0.1518, 0.4489, 0.7934], ["O", 0.6538, 0.1568, 0.5828], ["Zr", 0.2153, 0.6926, 0.7348], ["O", 0.4996, 0.9734, 0.6094], ["O", 0.3188, 0.5546, 0.8698], ["Zr", 0.3868, 0.8939, 0.9097], ["Zr", 0.0863, 0.1342, 0.5342], ["O", 0.2129, 0.5555, 0.9517], ["O", 0.9989, 0.8081, 0.8514], ["Zr", 0.9224, 0.8887, 0.7888], ["N", 0.7532, 0.6034, 0.6015], ["Zr", 0.6013, 0.1249, 0.6533], ["O", 0.9984, 0.9992, 0.5043], ["Zr", 0.6313, 0.1497, 0.9104], ["O", 0.884, 0.8743, 0.979], ["Zr", 0.5301, 0.2847, 0.5687], ["O", 0.5202, 0.5098, 0.7082], ["O", 0.9708, 0.5597, 0.9042], ["Zr", 0.6671, 0.3421, 0.8283], ["Zr", 0.6263, 0.8679, 0.8374], ["N", 0.5535, 0.007, 0.799], ["Zr", 0.2082, 0.7342, 0.5519], ["N", 0.8303, 0.6914, 0.7799], ["O", 0.013, 0.0426, 0.8933], ["N", 0.8032, 0.2419, 0.7865], ["N", 0.7604, 0.1735, 0.6966], ["O", 0.2368, 0.8512, 0.6073], ["Zr", 0.4292, 0.1451, 0.8197], ["N", 0.3595, 0.7899, 0.7011], ["O", 0.9989, 0.0102, 0.6339], ["Zr", 0.4302, 0.3995, 0.7628], ["O", 0.3011, 0.5432, 0.6702], ["Zr", 0.8448, 0.3462, 0.5569], ["N", 0.8062, 0.4899, 0.713], ["N", 0.0767, 0.5344, 0.7344], ["N", 0.5538, 0.5113, 0.804], ["O", 0.1165, 0.1286, 0.9875], ["O", 0.3591, 0.4096, 0.4715], ["Zr", 0.1705, 0.1211, 0.9166], ["Zr", 0.5897, 0.5785, 0.5632], ["Zr", 0.9017, 0.6374, 0.5583], ["O", 0.7191, 0.9713, 0.645], ["O", 0.9738, 0.2889, 0.9557], ["N", 0.0277, 0.7653, 0.5719], ["O", 0.4814, 0.9419, 0.5095], ["Zr", 0.328, 0.0283, 0.6247], ["O", 0.5627, 0.2001, 0.9689], ["Zr", 0.8614, 0.0129, 0.6859], ["O", 0.6338, 0.7005, 0.6885], ["Zr", 0.8854, 0.6356, 0.8467], ["O", 0.2225, 0.0937, 0.6763], ["N", 0.5466, 0.254, 0.7796], ["Zr", 0.1401, 0.423, 0.5626], ["Zr", 0.6522, 0.62, 0.7558], ["N", 0.6426, 0.0944, 0.4867], ["O", 0.2527, 0.5657, 0.5664], ["O", 0.7995, 0.7001, 0.506], ["N", 0.5175, 0.2665, 0.8712], ["Zr", 0.3605, 0.3748, 0.8795], ["O", 0.0547, 0.7936, 0.7513], ["N", 0.9585, 0.4772, 0.5204], ["Zr", 0.9318, 0.6491, 0.7216], ["O", 0.7563, 0.0184, 0.9393], ["O", 0.394, 0.3812, 0.9782], ["Zr", 0.3841, 0.3561, 0.6565], ["O", 0.0168, 0.3404, 0.6739], ["Zr", 0.439, 0.9112, 0.7498], ["Zr", 0.0836, 0.1937, 0.6395], ["O", 0.5393, 0.9973, 0.8878], ["N", 0.304, 0.0388, 0.7752], ["O", 0.5248, 0.7062, 0.6086], ["N", 0.0541, 0.0355, 0.7953], ["N", 0.2086, 0.3501, 0.6213], ["O", 0.7087, 0.8456, 0.5679], ["N", 0.5538, 0.7628, 0.7813], ["Zr", 0.4183, 0.652, 0.8196], ["O", 0.5176, 0.579, 0.5015]]}, "definitions": "The barrier for holes is the channel's valence edge less the insulator's, and that for electrons is the insulator's conduction edge less the channel's. By our own rule, the glass's valence edge passes over one filled level for every 20 anions, which in oxides usually puts it 0.2 to 0.7 eV under the highest, and with nitrogen can put it further. Its conduction edge passes over up to as many empty levels that are spread over fewer than ten atoms.", "notes_on_the_results": {"why_null": "On silicon, melts by this potential put the conduction edges of Al₂O₃, AlN and ZrO₂ 0.9 to 1.7 eV below those from internal photoemission. Si₃Ge wasn't compared, but its faces are mostly silicon, so its barriers are left null too where the cations are mostly Al or mostly Zr."}, "run_times": ["r²SCAN and HSE06 on the channel's crystal in our DFT code (8 atoms): 120 s on 16 vCPUs (Intel Xeon).", "melt, quench and vibrations of the glass with PET-MAD, 6 runs (104 atoms): 971 to 1,063 s each on 4 vCPUs (Intel Xeon).", "r²SCAN relaxation of the glass in our DFT code, 6 runs (104 atoms): 170 to 737 s each on 16 vCPUs (AMD EPYC, Intel Xeon).", "levels of the glass in our DFT code, once with HSE06 and twice with dielectric-dependent PBE0, 6 runs (104 atoms): 196 to 288 s each on 16 vCPUs (AMD EPYC).", "melt and quench of the insulator on the channel with PET-MAD, 10 runs (217 atoms): 810 to 1,331 s each on 16 vCPUs (AMD EPYC, Intel Xeon).", "r²SCAN relaxation of the stack in our DFT code, 10 runs (217 atoms): 158 to 389 s each on 16 vCPUs (AMD EPYC, Intel Xeon)."]}